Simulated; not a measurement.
{"formula": "CaAgGe2", "space_group": "P2_1/m", "property": "Bader charges", "method": {"name": "r²SCAN, with Bader's analysis of the density", "program": "our DFT code", "known_error": "In our tests on over 100 crystals, our DFT code's and VASP's mean charges of an element differed by 0.01 e in the median, and by about 0.3 e at most, in perchlorates, where our DFT code's match a calculation with all the electrons."}, "notes": ["Sites are numbered by element in the order of the structure's list, and are given only where an element's atoms differ by 0.05 e or more.", "A Bader charge is not an oxidation state: in a salt it's usually smaller, and in an alloy it also counts how the atoms share the space.", "Our own script averages the atoms' charges, and gives any maximum of the density on a bond between two like atoms of a non-metal or metalloid to those atoms.", "Electrons between the atoms, as in an electride, count as an atom's unless the density has a maximum there."], "values": {"mean_charges_e": {"Ca": 1.41, "Ag": -0.26, "Ge": -0.57}, "charges_of_unlike_sites_e": {"Ge1": -0.52, "Ge2": -0.62}, "mean_basin_volumes_Å3": {"Ca": 14.5, "Ag": 20.6, "Ge": 24.9}}, "structure": {"cell": {"a": 4.407, "b": 4.25, "c": 9.294, "beta": 102.61}, "sites": [["Ca", "2e", 0.1289, 0.25, 0.2137], ["Ag", "2e", 0.7582, 0.25, 0.5012], ["Ge", "2e", 0.3351, 0.25, 0.669], ["Ge", "2e", 0.3666, 0.25, 0.935]], "relaxed_in": "r²SCAN", "starting_structure": "a calculated one from the Alexandria database"}, "ground_state": {"method": "r²SCAN", "program": "our DFT code", "energy_above_hull_meV_per_atom": 40, "magnetic_order": "none"}, "notes_on_the_results": {"notes": ["The remaining notes are on the crystal's structure and ground state.", "Another structure of this formula, one from Alexandria in space group Pnma, lies 6 meV per atom below the crystal."]}, "run_times": {"this_property": ["Our DFT code, r²SCAN single point with Bader charges (8 atoms, 528 k-points): 23 s on 16 vCPUs (Intel Xeon)."]}}